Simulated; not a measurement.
{"capacitor": "A film of wurtzite Al₀.₆₇Sc₀.₃₃N (0001), 8 cation planes thick, at the polar bulk's lattice, between Ir(110) electrodes", "model": "It's a periodic stack at 0 K, which starts as one domain with abrupt, coherent interfaces, though the search may move their outermost anions. One slab of the electrode joins the film's top to the next image's bottom, which shorts the capacitor. The cell's area is 82.9 Å², each plane has 9 of the film's cations, and the electrodes are strained onto it. The alloy is one ordered arrangement, with the same composition in every layer, and its rarer cations in zigzag chains of neighbours across the film, so its gap can differ from a random alloy's. Unless a change is named, the film starts stoichiometric, in whole bilayers. Polarisation is counted from the flat, layered form's, so it points to the metal-polar face.", "method": "Plane-wave PAW DFT in VASP 6.6.1 at 520 eV, with 3 irreducible k-points, Gaussian smearing of 0.15 eV and no spin. For each face the learned potential PET-MAD proposed structures, from a basin-hopping search of the registry and the outermost atoms' places, at one orientation of the electrode. The whole stack's atoms and its third cell vector were then relaxed in r²SCAN+rVV10, with PET-MAD proposing the steps. Every other method is a single point on that structure. A barrier is the distance from the Fermi level to the film's band edge, extrapolated to its outermost cations along the straight line of the electrostatic potential at its middle's atoms, whose slope is the field. In a polar (001) fluorite that line is fitted with a tail from each face, which falls to 31% a plane, so its field is the one that the middle would have without the faces' distortions. r²SCAN+rVV10's edges are those of a crystal that repeats the film's middle, on a Γ-centred mesh and without spin–orbit coupling. Each other method's edges are those, moved by its difference from r²SCAN+rVV10 in the bulk. r²SCAN+rVV10, PBEsol, LDA and RPBE, whose gaps are too small, are each self-consistent in the whole stack, as is TASK, whose gap is wider. The values with HSE06's edges keep r²SCAN+rVV10's potential and Fermi level in the stack. The polarisation is the Berry phase of the crystal that repeats the middle, and the displacement field adds the electrons' response to the film's field, by PBEsol's optical permittivity. A layer's offset is null where it lacks a fifth or more of the bulk's anions. A contact is a pair within 1.2 times the sum of its covalent radii, and isn't a bond where anions lie between two metals.", "known_errors": "These ideal interfaces miss our marks against measured ones, which are rough, oxidised and full of defects. Our 52 barriers with HSE06's edges are a mean of 0.6 eV (28%) off, counting three that we couldn't calculate as wholly wrong, and their changes between electrodes 0.47 eV (94%), with 71% of signs right. In GaN the Fermi level always came out too near the valence band, by up to 1.2 eV. In our own tests, HSE06 in the whole stack differed from its edges alone by a mean of 0.15 eV, and by up to 0.7 (25%). An electrode twice as thick moved two stacks' barriers by up to 0.07 eV (3%), and Quantum ESPRESSO matched VASP's PBEsol barriers to a mean of 0.01 eV (under 1%). The barriers' changes on switching also miss our mark. Eight are a mean of 0.7 eV (130%) from measured ones, which is worse than guessing no change. SrRuO₃'s screening length on BaTiO₃ is 2.1 and 3.4 times two measured ones. An electrode twice as thick moved two stacks' changes by 0.05 eV (14 and 10%). Faces of nearly the same energy can have very different barriers, and the search can miss a lower one. Between HfO₂, Hf₀.₅Zr₀.₅O₂ and ZrO₂ on one electrode, beyond the usual shift between those films, 30% of the barriers differed by over 0.25 eV (14% of their mean), and the worst by 2.5 eV, which can reverse the change on switching. So such a difference may come from the face that was found, and not from the film or electrode.", "numerical_checks": "The relaxation took 4 DFT points, and left a largest force of 0.020 eV/Å. A single point with spin ended with no moment over 0.05 µB. A finer k-mesh moves PBEsol's barriers by up to 0.008 eV (0.3% of its gap), and the voltage across the film from -0.582 to -0.571 V (by 2%).", "the_film's_bulk": {"lattice": "stress-free", "atoms_in_its_cell": 12, "that_cell's_r²SCAN+rVV10_edges_A": [5.636, 5.657, 4.96], "angles_deg": [90.0, 90.0, 119.9], "gaps_eV": {"r²SCAN+rVV10": 3.28, "PBEsol": 2.8, "LDA": 2.75, "RPBE": 2.94, "TASK": 3.93, "HSE06": 4.2}, "the_polar_phase's_r²SCAN+rVV10_polarisation_across_the_film_uC_per_cm2": 106.3, "its_PBEsol_optical_permittivity": 5.7}, "the_electrodes": {"crystal": "fcc Ir", "face": "Ir(110)", "r²SCAN+rVV10_bulk_a_b_c_A": [3.847, 3.847, 3.847], "principal_strains_to_fit_the_film_percent": [3.6, -4.4], "atomic_planes": 7, "atoms_in_its_first_plane": {"Ir": 8}}, "on_switching": {"about": "The downward state is the upward one inverted. Each polarity has its own lowest interfaces, so these include any change in their bonding or registry, which a real electrode may not follow. The effective screening length is ε₀ times the barrier's change over the displacement field's, and is negative where that bonding outweighs the imperfect screening.", "either_electrode": {"electron_barrier_with_the_polarisation_pointing_away_less_towards_it_eV": {"r²SCAN+rVV10": 0.65, "PBEsol": 0.58, "LDA": 0.58, "RPBE": 0.6, "TASK": 0.7, "the_methods_agree_in_sign": "yes", "PBEsol_on_a_finer_k-mesh": 0.57}, "r²SCAN+rVV10_effective_screening_length_A": 0.029}}, "polarised_upwards": {"outcome": "It stays polar, with 96% of the bulk's polarisation across its middle.", "between_the_outermost_cation_planes_A": 17.32, "barriers_at_the_bottom_and_top_eV": {"HSE06's edges on r²SCAN+rVV10's line-up": {"for_electrons": [2.16, 1.51], "for_holes": [1.89, 2.54]}, "r²SCAN+rVV10": {"for_electrons": [1.82, 1.17], "for_holes": [1.32, 1.97]}, "PBEsol": {"for_electrons": [1.49, 0.91], "for_holes": [1.16, 1.74]}, "LDA": {"for_electrons": [1.45, 0.87], "for_holes": [1.15, 1.73]}, "RPBE": {"for_electrons": [1.6, 1.0], "for_holes": [1.2, 1.79]}, "TASK": {"for_electrons": [2.29, 1.59], "for_holes": [1.49, 2.2]}, "PBEsol_on_a_finer_k-mesh": {"for_electrons": [1.49, 0.92], "for_holes": [1.16, 1.73]}}, "upward_field_in_the_film_MV_per_cm": {"r²SCAN+rVV10": -3.8, "PBEsol": -3.4, "LDA": -3.4, "RPBE": -3.5, "TASK": -4.1}, "r²SCAN+rVV10_in_the_middle": {"upward_polarisation_of_its_structure_at_no_field_uC_per_cm2": 102.3, "upward_displacement_field_uC_per_cm2": 100.4, "strain_across_the_film_percent": -0.3}, "r²SCAN+rVV10_cation_planes_from_the_bottom": {"height_A": [0.0, 2.48, 4.95, 7.42, 9.89, 12.36, 14.82, 17.32], "cations'_offset_above_their_layer's_anions_A": [0.43, 0.48, 0.48, 0.48, 0.48, 0.48, 0.47, 0.52], "that_offset_in_the_bulk_A": [0.5, 0.5, 0.5, 0.5, 0.5, 0.5, 0.5, 0.5], "states_at_the_Fermi_level_per_eV_and_cation": [0.042, 0.0051, 0.00047, 0.00014, 0.00027, 0.0013, 0.01, 0.042], "cations'_mean_Bader_charge_e": [2.21, 2.23, 2.22, 2.22, 2.22, 2.22, 2.22, 2.16]}, "r²SCAN+rVV10_interfaces": {"bottom": {"outermost_cations_to_the_electrode's_first_plane_A": 2.42, "that_plane's_buckling_A": 0.09, "outermost_non-metals'_heights_beyond_those_cations_A": {"N": [-0.01, 0.29, 0.32, 0.42, 0.45, 0.55, 0.59, 0.6, 0.64]}, "contacts_from_the_film_to_the_electrode": [{"pair": "N–Ir", "per_nm2": 9.6, "shortest_and_mean_A": [2.01, 2.09]}, {"pair": "Sc–Ir", "per_nm2": 10.9, "shortest_and_mean_A": [2.72, 3.13]}, {"pair": "Al–Ir", "per_nm2": 12.1, "shortest_and_mean_A": [2.78, 2.99]}], "Bader_charge_of_the_electrode's_nearer_half_e_per_nm2": 1.07, "outermost_non-metals'_mean_Bader_charges_e": {"N": -1.88}, "search": "Of 192 structures relaxed on PET-MAD, no other was distinct and low enough to try in DFT."}, "top": {"outermost_cations_to_the_electrode's_first_plane_A": 1.98, "that_plane's_buckling_A": 0.22, "outermost_non-metals'_heights_beyond_those_cations_A": {"N": [-0.67, -0.66, -0.66, -0.66, -0.47, -0.47, -0.39, -0.39, -0.31]}, "contacts_from_the_film_to_the_electrode": [{"pair": "N–Ir", "per_nm2": 6.0, "shortest_and_mean_A": [2.28, 2.38]}, {"pair": "Al–Ir", "per_nm2": 19.3, "shortest_and_mean_A": [2.47, 2.73]}, {"pair": "Sc–Ir", "per_nm2": 14.5, "shortest_and_mean_A": [2.58, 3.01]}], "Bader_charge_of_the_electrode's_nearer_half_e_per_nm2": -5.14, "outermost_non-metals'_mean_Bader_charges_e": {"N": -2.12}, "search": "Of 192 structures relaxed on PET-MAD, no other was distinct and low enough to try in DFT."}}, "r²SCAN+rVV10_structure": {"formula": "Sc24N72Al48Ir56", "cell_A": [[5.636, 0.0, 0.0], [-2.818, 14.715, 0.0], [-1.467, -4.265, 29.864]], "only_these_atoms_are_printed": "those from 0.7 Å inside the outermost cations' planes to 3.7 Å outside", "atoms_x_y_z_A": "Ir -2.50 14.70 -3.69; Ir 4.53 1.84 -2.46; Ir 1.72 5.55 -2.44; Ir -1.08 9.07 -2.43; Ir 1.71 12.87 -2.43; Ir 1.70 1.89 -2.41; Ir -1.11 12.81 -2.40; Ir 4.58 5.42 -2.40; Ir 1.77 9.21 -2.37; N 1.73 2.99 -0.64; N -1.10 11.78 -0.60; N 1.83 6.57 -0.59; N -0.99 8.17 -0.55; N 4.55 1.85 -0.45; N 1.73 12.90 -0.42; N -0.79 4.97 -0.32; N 2.03 9.77 -0.29; Sc 5.60 0.02 -0.15; Sc -0.04 9.98 -0.08; Sc 2.78 4.78 -0.05; Al 0.04 6.66 -0.03; Al 2.86 8.08 -0.02; N 1.99 0.03 0.01; Al 0.01 3.28 0.02; Al 2.82 11.47 0.03; Al 2.80 1.66 0.13; Al -0.02 13.10 0.15; N -0.21 9.84 16.64; N 5.42 0.01 16.65; N 0.12 3.12 16.66; N 0.12 6.73 16.66; N 0.07 12.93 16.85; N 2.88 11.63 16.85; N 2.88 1.79 16.93; N 2.88 8.07 16.93; N 2.67 4.93 17.01; Sc -0.82 4.93 17.09; Al -0.87 8.20 17.20; Al 4.75 1.66 17.20; Al -0.96 11.38 17.25; Al 1.86 13.18 17.26; Sc -1.06 14.65 17.38; Sc 1.75 9.92 17.41; Al 1.77 6.60 17.52; Al 1.77 3.26 17.53; Ir 3.05 12.21 19.21; Ir 0.23 12.33 19.21; Ir 3.06 1.38 19.26; Ir 3.06 8.43 19.26; Ir 3.00 4.94 19.27; Ir 0.26 1.34 19.38; Ir 0.26 8.47 19.38; Ir 0.27 4.92 19.43; Ir 1.63 10.38 20.54; Ir -1.18 14.15 20.54; Ir -1.12 10.37 20.57; Ir 1.69 14.16 20.58; Ir 1.63 3.10 20.71; Ir 4.51 3.13 20.72; Ir 1.61 6.73 20.73; Ir -1.11 6.70 20.74"}}, "run_times": ["r²SCAN+rVV10 relaxation of the film's bulk crystal in VASP (12 atoms): 1,844 s on 32 vCPUs (AMD EPYC).", "r²SCAN+rVV10, PBEsol, LDA, RPBE, TASK band edges of the film's bulk crystal in VASP (12 atoms): 82 s on 32 vCPUs (Intel Xeon).", "HSE06 band edges of the film's bulk crystal in VASP (12 atoms): 927 s on 32 vCPUs (AMD EPYC).", "r²SCAN+rVV10 Berry phases and PBEsol optical permittivity of the film's bulk crystal in VASP (12 atoms): 672 s on 32 vCPUs (AMD EPYC).", "r²SCAN+rVV10 relaxation of an electrode's bulk crystal in VASP (4 atoms): 359 s on 16 vCPUs (AMD EPYC).", "search for an interface's structure with the learned potential PET-MAD, 2 runs (128 atoms): 720 to 954 s each on 32 vCPUs (AMD EPYC).", "first relaxation of a capacitor with the learned potential PET-MAD (200 atoms): 38 s on 8 vCPUs (AMD EPYC).", "r²SCAN+rVV10 relaxation of a capacitor in VASP, with steps from PET-MAD (200 atoms): 5,678 s on 32 vCPUs (Intel Xeon).", "r²SCAN+rVV10 single point of a capacitor in VASP, with Bader charges by critic2 (200 atoms): 1,507 s on 32 vCPUs (Intel Xeon).", "PBEsol, LDA, RPBE single points of a capacitor in VASP (200 atoms): 1,399 s on 32 vCPUs (Intel Xeon).", "PBEsol single point of a capacitor in VASP (200 atoms): 1,690 s on 32 vCPUs (AMD EPYC).", "r²SCAN+rVV10 single point of a capacitor with spin in VASP (200 atoms): 3,488 s on 32 vCPUs (Intel Xeon).", "TASK single point of a capacitor in VASP (200 atoms): 2,916 s on 32 vCPUs (AMD EPYC).", "r²SCAN+rVV10 band edges and Berry phase of a crystal that repeats the film's middle in VASP (12 atoms): 115 s on 32 vCPUs (AMD EPYC)."]}